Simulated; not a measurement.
{"formula": "Cs2SnBr6", "space_group": "Fm-3m", "property": "relaxed structure and ground state", "method": {"name": "r²SCAN+D3", "program": "dft", "in_general": "The crystal is relaxed with density functional theory in a plane-wave PAW code, using r²SCAN+D3, with spin. That is r²SCAN, a meta-GGA functional, with the D3(BJ) correction for dispersion forces. DFT starts from a learned potential's guess (PET-MAD or PET-OMat) where that lies near the starting structure, and from the starting structure too where the guess goes far. A few collinear magnetic orders are tried wherever a moment survives, and the relaxation keeps the starting symmetry unless such an order lowers it. All this is at 0 K, for perfectly ordered crystals, without zero-point energy, spin–orbit coupling or a Hubbard U. D3 adds an attraction between pairs of atoms, whose strength goes by their elements and their numbers of neighbours. It is used with Becke–Johnson damping and without its three-body term. D4 has one, but its pair terms differ too, since they depend on charges and have other fitted numbers. In the binding between layers, chains or molecules, that difference outweighed the triples in about half of 38 crystals that we compared. For some elements the pairs' strength can change abruptly with the number of neighbours, which put steps of up to 75 meV per atom in the energies of their measured crystals as we scaled the cells. Such steps turned up with Cr, Mn, Fe, Co, Ni, Ge, Mo, Tc, Ru, Pd, In, Sn, W, Re, Tl and Pb, though seldom with some of them."}, "notes": ["The dispersion term of r²SCAN+D3 can change abruptly with an atom's number of neighbours. As we scaled measured crystals' cells, this put steps of up to 6 meV per atom in the energies of some with Sn. We didn't check this crystal or its elements' references for such a step. One could make its cell and energy wrong."], "structure": {"cell": {"a": 10.84}, "sites": [["Cs", "8c", 0.25, 0.25, 0.25], ["Sn", "4a", 0, 0, 0], ["Br", "24e", 0.2422, 0, 0]], "relaxed_in": "r²SCAN+D3", "starting_structure": "a calculated one from the Materials Project", "before_relaxation": {"space_group": "Fm-3m", "cell": {"a": 10.986}, "sites": [["Cs", "8c", 0.25, 0.25, 0.25], ["Sn", "4a", 0, 0, 0], ["Br", "24e", 0.2394, 0, 0]]}}, "values": {"volume_Å3_per_atom": 35.38, "density_g_per_cm3": 4.51, "formation_energy_eV_per_atom": -1.459, "band_gap_eV": 1.74, "least_direct_gap_eV": 1.74, "magnetic_order": "none"}, "notes_on_the_results": {"notes": ["Relaxed Cs₂SnBr₆: space group Fm-3m, 9 atoms in the primitive cell, 35.38 Å³ per atom, 4.51 g/cm³", "Neighbours: Cs has 12 Br at 3.83 Å [CsBr₁₂ cuboctahedron]. Sn has 6 Br at 2.63 Å [SnBr₆ octahedron]. Br has 1 Sn at 2.63 Å and 4 Cs at 3.83 Å.", "Formation energy: −1.459 eV per atom, from bcc Cs (space group Im-3m), grey Sn (space group Fd-3m) and solid Br₂ (space group Cmce).", "Magnetism: no moments survive from a start with parallel spins.", "Band gap (r²SCAN+D3): 1.74 eV, direct, at Γ."]}, "run_times": {"this_calculation": ["r²SCAN+D3 single point (9 atoms, 3×3×3 k-mesh, spin-polarised): 5 s on 4 vCPUs (AMD EPYC).", "r²SCAN+D3 relaxation, 2 runs (9 atoms): 7 s (5×5×5 k-mesh, 2 steps) and 11 s (3×3×3 k-mesh, 5 steps) on 4 vCPUs (AMD EPYC).", "r²SCAN+D3 single point with band energies, 2 runs (9 atoms, 3×3×3 k-mesh): 4 s (bands at 2 k-points) and 6 s (bands at 20 k-points) on 4 vCPUs (AMD EPYC).", "s-dftd3, D3 dispersion energies at several volumes (9 atoms): 2 s on 4 vCPUs (AMD EPYC).", "Together these used 2.3 vCPU-minutes."]}}